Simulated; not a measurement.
{"material": "amorphous Al₀.₆Ti₀.₄O₁.₇ on GaSb", "family": "amorphous insulators on silicon, germanium and other cubic channels", "design": {"channel": "GaSb", "host": "Al", "guest": "Ti", "share": 0.4, "nitrogen": 0}, "what": "one periodic stack of amorphous Al₀.₆Ti₀.₄O₁.₇ and GaSb(001), with two interfaces", "formula": "Al38Ga48Ti25O119Sb40", "method": "A stack is periodic, with two abrupt interfaces on GaSb(001), and has no native oxide, interlayer, hydrogen or fixed charge. Both of the channel's faces end in Ga. The insulator has just enough extra anions to take the electrons of the faces' cut bonds. The insulator was melted and quenched between the faces by the learned potential PET-MAD, with every mass set to 25 u, under restraints that keep the channel whole, its back bonds free of anions, the anions apart and the film unpolarised. Then r²SCAN relaxed it for up to about eight steps at one k-point, with the channel's inner planes held, and lined up the two sides by the potentials at their atoms. The insulator's edges are medians over 6 cells of the glass alone, which PET-MAD quenched and r²SCAN relaxed. They are from PBE0 with 1/ε∞ of exact exchange, in one snapshot of PET-MAD's zero-point and 300 K vibrations. The channel's edges are HSE06's at r²SCAN's lattice, with the valence edge raised as spin–orbit coupling raises r²SCAN's. The code is our DFT code, but for the channel's lattice and spin–orbit shift and the glass's ε∞, which are VASP's.", "check_against_measurements": {"summary": "This method failed its check, against internal photoemission from one group on 12 channels and photoemission from seven groups on silicon. Between channels, a change in the insulator's conduction edge over the channel's valence edge was 0.68 eV off (root mean square), where 0.5 was allowed and predicting no change gives 0.70. A change of insulator was 0.69 eV off for electrons, against 0.64, and 0.87 for holes, against 0.92. Without silica, both were about twice as far off as predicting no change. Against internal photoemission, the conduction edges of insulators other than silica lay 0.5 eV too low on silicon, on average, and 0.5 eV too high on germanium. Barriers for holes were 0.7 eV too high on average, and Al₂O₃'s and HfO₂'s on silicon 0.9 to 2.3 eV too high. Nine of the alloy channels weren't compared, SiGe among them. The channel's gap, which the barrier for electrons subtracts, is unchecked, as are the density, the permittivity and the bonds.", "properties": {}}, "caveats": ["The potential feels no long-range field, and it sets where the ions near the interface end up, and so the interface's dipole. Melting eight pairs again in r²SCAN moved their mean barriers by up to 0.7 eV, and the standard errors leave that out.", "A stack has a gap if r²SCAN gives it over 0.3 eV at its one k-point. The others are averaged in, and the mean is unsound if they are the majority.", "By our own rule, a cell is partly crystallised if its cations' strongest Bragg peak is over half a perfect crystal's. Glassy ones have 0.15 to 0.4 of it, and some lie between.", "The hybrid's gaps of these glasses can miss those of real films by about 2 eV either way. Silica's is 9.9 eV against a measured 8.9 (Afanas'ev and Stesmans, 2000)."], "against_photoemission": "This very pair wasn't compared. In the check's Al₂O₃ on GaSb, the insulator's conduction edge over the channel's valence edge is within 0.1 eV of one group's measured value, and the barrier for holes is 1.14 eV above what follows from that group's gap of the insulator. This design may miss by another amount.", "this_stack": {"electron_barrier_ev": 1.821, "hole_barrier_ev": 3.516, "r2scan_gap_at_one_k_point_ev": 1.06}, "mean_of_all_stacks": {"electron_barrier_ev": 1.525, "hole_barrier_ev": 3.812, "percent_with_a_gap": 100.0}, "partly_crystallised": false, "strongest_bragg_peak_of_the_cations": 0.171, "mean_atom_of_the_channel_faces": {"bonds_to_insulator_anions": 2.0, "bonds_to_insulator_cations": 0.312, "bonds_along_the_face": 0.0, "share_with_under_four_bonds": 0.062}, "largest_force_left_ev_angstrom": 0.565, "quench_ps": 13.8, "structure_from_learned_potential": {"lattice_angstrom": [[12.272, 0.0, 0.0], [0.0, 12.272, 0.0], [0.0, 0.0, 33.962]], "sites_fractional": [["Ga", 0.0672, 0.0378, 0.4598], ["Ga", 0.2522, 0.279, 0.4657], ["Ga", 0.0253, 0.5068, 0.4561], ["Ga", 0.2162, 0.7281, 0.442], ["Ga", 0.5124, 0.992, 0.4512], ["Ga", 0.7363, 0.2487, 0.4469], ["Ga", 0.4604, 0.5021, 0.4521], ["Ga", 0.6815, 0.6972, 0.459], ["Sb", 0.1298, 0.3721, 0.4077], ["Sb", 0.3801, 0.136, 0.4141], ["Sb", 0.1178, 0.8867, 0.4054], ["Sb", 0.366, 0.627, 0.3999], ["Sb", 0.6114, 0.3825, 0.4073], ["Sb", 0.8875, 0.1219, 0.4139], ["Sb", 0.6255, 0.8593, 0.4059], ["Sb", 0.8656, 0.6185, 0.4168], ["Ga", 0.9983, 0.2478, 0.3633], ["Ga", 0.2596, 0.008, 0.3643], ["Ga", 0.9873, 0.7467, 0.3652], ["Ga", 0.245, 0.4938, 0.3595], ["Ga", 0.4986, 0.2457, 0.3626], ["Ga", 0.7546, 0.9977, 0.3645], ["Ga", 0.4995, 0.7503, 0.3589], ["Ga", 0.7505, 0.5006, 0.3641], ["Sb", 0.125, 0.125, 0.3162], ["Sb", 0.375, 0.375, 0.3162], ["Sb", 0.125, 0.625, 0.3162], ["Sb", 0.375, 0.875, 0.3162], ["Sb", 0.625, 0.125, 0.3162], ["Sb", 0.875, 0.375, 0.3162], ["Sb", 0.625, 0.625, 0.3162], ["Sb", 0.875, 0.875, 0.3162], ["Ga", 0.0, 0.0, 0.271], ["Ga", 0.25, 0.25, 0.271], ["Ga", 0.0, 0.5, 0.271], ["Ga", 0.25, 0.75, 0.271], ["Ga", 0.5, 0.0, 0.271], ["Ga", 0.75, 0.25, 0.271], ["Ga", 0.5, 0.5, 0.271], ["Ga", 0.75, 0.75, 0.271], ["Sb", 0.125, 0.375, 0.2258], ["Sb", 0.375, 0.125, 0.2258], ["Sb", 0.125, 0.875, 0.2258], ["Sb", 0.375, 0.625, 0.2258], ["Sb", 0.625, 0.375, 0.2258], ["Sb", 0.875, 0.125, 0.2258], ["Sb", 0.625, 0.875, 0.2258], ["Sb", 0.875, 0.625, 0.2258], ["Ga", 0.0, 0.25, 0.1807], ["Ga", 0.25, 0.0, 0.1807], ["Ga", 0.0, 0.75, 0.1807], ["Ga", 0.25, 0.5, 0.1807], ["Ga", 0.5, 0.25, 0.1807], ["Ga", 0.75, 0.0, 0.1807], ["Ga", 0.5, 0.75, 0.1807], ["Ga", 0.75, 0.5, 0.1807], ["Sb", 0.125, 0.125, 0.1355], ["Sb", 0.375, 0.375, 0.1355], ["Sb", 0.125, 0.625, 0.1355], ["Sb", 0.375, 0.875, 0.1355], ["Sb", 0.625, 0.125, 0.1355], ["Sb", 0.875, 0.375, 0.1355], ["Sb", 0.625, 0.625, 0.1355], ["Sb", 0.875, 0.875, 0.1355], ["Ga", 0.0033, 0.994, 0.0894], ["Ga", 0.2439, 0.2575, 0.0903], ["Ga", 0.9957, 0.4995, 0.0894], ["Ga", 0.2466, 0.7583, 0.0909], ["Ga", 0.4987, 0.0014, 0.0895], ["Ga", 0.7482, 0.257, 0.0908], ["Ga", 0.4942, 0.5055, 0.089], ["Ga", 0.7453, 0.758, 0.0893], ["Sb", 0.115, 0.3725, 0.0429], ["Sb", 0.3798, 0.1402, 0.0469], ["Sb", 0.1381, 0.883, 0.041], ["Sb", 0.367, 0.6378, 0.0456], ["Sb", 0.6326, 0.3917, 0.0443], ["Sb", 0.87, 0.1229, 0.0487], ["Sb", 0.623, 0.8855, 0.0417], ["Sb", 0.8792, 0.6378, 0.0459], ["Ga", 0.0145, 0.2091, 0.0024], ["Ga", 0.2459, 0.0447, 0.9981], ["Ga", 0.0299, 0.7321, 0.9998], ["Ga", 0.2252, 0.5231, 0.0035], ["Ga", 0.5285, 0.2438, 0.004], ["Ga", 0.7263, 0.04, 0.9994], ["Ga", 0.4994, 0.7526, 0.9989], ["Ga", 0.7209, 0.5576, 0.0022], ["O", 0.6281, 0.1641, 0.8648], ["Ti", 0.5832, 0.1619, 0.9247], ["Al", 0.758, 0.4569, 0.8194], ["O", 0.682, 0.1097, 0.5764], ["O", 0.6882, 0.7462, 0.8131], ["O", 0.8904, 0.5892, 0.7572], ["O", 0.2363, 0.7059, 0.5663], ["O", 0.6934, 0.2227, 0.496], ["Ti", 0.095, 0.2526, 0.7611], ["Al", 0.5949, 0.0017, 0.5924], ["Ti", 0.1724, 0.6563, 0.5217], ["O", 0.1269, 0.128, 0.9807], ["O", 0.9175, 0.2251, 0.8812], ["O", 0.1545, 0.6729, 0.9042], ["O", 0.2942, 0.5701, 0.7005], ["O", 0.7859, 0.2184, 0.6559], ["O", 0.0503, 0.4109, 0.7533], ["O", 0.8077, 0.0127, 0.9536], ["O", 0.3817, 0.5969, 0.4929], ["Ti", 0.7, 0.0959, 0.5236], ["O", 0.073, 0.647, 0.8237], ["O", 0.5981, 0.1417, 0.7925], ["O", 0.366, 0.389, 0.4795], ["O", 0.5614, 0.9004, 0.7606], ["O", 0.8282, 0.8242, 0.8892], ["O", 0.3326, 0.4597, 0.9743], ["Al", 0.7523, 0.3288, 0.6843], ["O", 0.1245, 0.6232, 0.4667], ["Al", 0.9519, 0.7756, 0.9109], ["Al", 0.7052, 0.7518, 0.5588], ["O", 0.9961, 0.4259, 0.4986], ["Ti", 0.4997, 0.201, 0.8358], ["O", 0.4502, 0.3492, 0.6805], ["Al", 0.6818, 0.8408, 0.7714], ["O", 0.1005, 0.0452, 0.5801], ["O", 0.7436, 0.4038, 0.8663], ["Al", 0.2907, 0.7996, 0.5993], ["O", 0.6443, 0.8784, 0.5684], ["Ti", 0.1708, 0.4842, 0.7266], ["O", 0.0151, 0.2111, 0.5438], ["O", 0.029, 0.0429, 0.9106], ["Ti", 0.8221, 0.5335, 0.9001], ["Ti", 0.5287, 0.6636, 0.6215], ["O", 0.606, 0.7387, 0.6548], ["Ti", 0.7836, 0.0803, 0.6412], ["O", 0.6527, 0.9947, 0.6412], ["O", 0.5065, 0.0099, 0.5483], ["O", 0.3823, 0.1095, 0.8218], ["O", 0.3015, 0.7575, 0.7502], ["Al", 0.2013, 0.3777, 0.8891], ["O", 0.6098, 0.1278, 0.9832], ["O", 0.4014, 0.938, 0.8777], ["Al", 0.6265, 0.6329, 0.9313], ["O", 0.1985, 0.8812, 0.8375], ["Ti", 0.427, 0.8668, 0.7412], ["Ti", 0.9346, 0.65, 0.8064], ["Al", 0.946, 0.1601, 0.8337], ["Al", 0.9604, 0.708, 0.5846], ["O", 0.6084, 0.649, 0.5753], ["O", 0.0549, 0.0168, 0.5127], ["O", 0.0454, 0.8362, 0.8784], ["O", 0.4436, 0.9145, 0.693], ["O", 0.4431, 0.8124, 0.952], ["O", 0.1904, 0.2914, 0.5174], ["O", 0.6563, 0.7613, 0.5081], ["O", 0.5878, 0.9969, 0.9237], ["Al", 0.7895, 0.6327, 0.7222], ["O", 0.0059, 0.8304, 0.6037], ["Ti", 0.7036, 0.074, 0.8288], ["O", 0.4616, 0.7619, 0.5385], ["O", 0.9043, 0.795, 0.8142], ["O", 0.648, 0.3121, 0.7221], ["O", 0.2945, 0.1217, 0.5547], ["O", 0.2107, 0.1681, 0.7665], ["O", 0.0616, 0.0023, 0.6694], ["Al", 0.9096, 0.4362, 0.7479], ["O", 0.6301, 0.5251, 0.8126], ["O", 0.4552, 0.5073, 0.5523], ["Al", 0.6195, 0.6482, 0.8421], ["O", 0.2854, 0.0588, 0.9451], ["O", 0.4428, 0.8967, 0.4853], ["O", 0.1065, 0.6039, 0.9803], ["O", 0.2103, 0.0598, 0.8778], ["O", 0.8164, 0.148, 0.813], ["O", 0.5072, 0.7159, 0.8673], ["Al", 0.1528, 0.7469, 0.8606], ["Ti", 0.5131, 0.6235, 0.5258], ["O", 0.4291, 0.2215, 0.7497], ["Ti", 0.4288, 0.4238, 0.9367], ["O", 0.8863, 0.4025, 0.9179], ["O", 0.5039, 0.287, 0.9519], ["O", 0.8647, 0.6449, 0.6792], ["O", 0.3412, 0.9808, 0.7672], ["O", 0.9934, 0.0188, 0.8306], ["Al", 0.3459, 0.0596, 0.8975], ["Al", 0.1915, 0.5558, 0.8214], ["O", 0.7475, 0.5496, 0.9479], ["O", 0.6405, 0.7904, 0.9243], ["Al", 0.7726, 0.8364, 0.8409], ["O", 0.0715, 0.4024, 0.5811], ["O", 0.0959, 0.4401, 0.9207], ["Ti", 0.1646, 0.1335, 0.5319], ["O", 0.8315, 0.7123, 0.5684], ["O", 0.7215, 0.7594, 0.7314], ["O", 0.4584, 0.452, 0.747], ["O", 0.2269, 0.5507, 0.771], ["O", 0.4832, 0.5502, 0.6537], ["Al", 0.525, 0.0134, 0.6682], ["O", 0.4345, 0.5959, 0.8015], ["O", 0.0343, 0.2409, 0.8082], ["O", 0.7761, 0.9365, 0.7965], ["O", 0.3803, 0.7092, 0.6259], ["Ti", 0.5118, 0.8528, 0.9085], ["O", 0.5678, 0.1014, 0.7036], ["O", 0.1782, 0.4343, 0.8438], ["Al", 0.3505, 0.8347, 0.518], ["Al", 0.8982, 0.1009, 0.9212], ["Al", 0.0793, 0.5807, 0.9284], ["O", 0.8422, 0.0273, 0.6866], ["O", 0.2384, 0.7815, 0.4934], ["Al", 0.0932, 0.9709, 0.8667], ["O", 0.9979, 0.5906, 0.6162], ["O", 0.0459, 0.6451, 0.5476], ["O", 0.6974, 0.6186, 0.8839], ["O", 0.4916, 0.3413, 0.8223], ["O", 0.608, 0.6526, 0.9853], ["O", 0.661, 0.5693, 0.7136], ["O", 0.6639, 0.9268, 0.8578], ["Al", 0.5616, 0.8882, 0.522], ["Ti", 0.9464, 0.5375, 0.6641], ["O", 0.2348, 0.5229, 0.6234], ["O", 0.2136, 0.8753, 0.6309], ["O", 0.5848, 0.5822, 0.4766], ["Ti", 0.9563, 0.0766, 0.5559], ["O", 0.8184, 0.3906, 0.7817], ["Al", 0.007, 0.3175, 0.9183], ["O", 0.6304, 0.9925, 0.4891], ["O", 0.716, 0.2276, 0.9264], ["O", 0.3216, 0.9017, 0.5634], ["Ti", 0.7298, 0.938, 0.9104], ["Al", 0.3829, 0.3412, 0.7251], ["O", 0.484, 0.7096, 0.7291], ["Al", 0.7966, 0.3028, 0.8951], ["Al", 0.0618, 0.3468, 0.5329], ["Al", 0.9271, 0.9341, 0.7948], ["O", 0.1365, 0.2524, 0.9066], ["O", 0.6691, 0.4151, 0.6557], ["O", 0.9488, 0.219, 0.953], ["Ti", 0.0875, 0.9416, 0.6209], ["O", 0.0663, 0.5406, 0.6924], ["O", 0.8067, 0.0466, 0.8829], ["O", 0.4613, 0.0273, 0.6197], ["O", 0.8547, 0.5629, 0.8375], ["O", 0.9658, 0.8003, 0.9599], ["O", 0.005, 0.1798, 0.7283], ["Al", 0.3442, 0.4773, 0.5208], ["O", 0.2663, 0.6669, 0.8419], ["O", 0.4474, 0.1621, 0.8924], ["Al", 0.6055, 0.7008, 0.7043], ["O", 0.5195, 0.5351, 0.9253], ["O", 0.8682, 0.4189, 0.6973], ["O", 0.9428, 0.6239, 0.9105], ["O", 0.1883, 0.1276, 0.474], ["Al", 0.3992, 0.701, 0.8339], ["O", 0.4078, 0.8276, 0.8108], ["Al", 0.3852, 0.0282, 0.5747], ["Al", 0.3377, 0.5812, 0.6511], ["Al", 0.5033, 0.4673, 0.796], ["Ti", 0.3319, 0.9419, 0.8239], ["Ti", 0.3602, 0.632, 0.7472], ["Al", 0.3408, 0.124, 0.7712], ["Ti", 0.9746, 0.0411, 0.7087], ["Al", 0.5755, 0.1932, 0.7401], ["O", 0.9783, 0.9445, 0.7491], ["Ti", 0.128, 0.5305, 0.5879], ["O", 0.8915, 0.0556, 0.6037], ["O", 0.8395, 0.0549, 0.5222], ["O", 0.3395, 0.3866, 0.8982], ["O", 0.212, 0.5121, 0.5367], ["Al", 0.1501, 0.1161, 0.9255], ["O", 0.2393, 0.3548, 0.7247], ["Ti", 0.5645, 0.4376, 0.6893]]}, "structure_after_r2scan": {"lattice_angstrom": [[12.272, 0.0, 0.0], [0.0, 12.272, 0.0], [0.0, 0.0, 33.962]], "sites_fractional": [["Ga", 0.0618, 0.0062, 0.463], ["Ga", 0.288, 0.2945, 0.4628], ["Ga", 0.0384, 0.5051, 0.454], ["Ga", 0.2239, 0.7305, 0.4383], ["Ga", 0.5206, 0.9839, 0.4526], ["Ga", 0.7324, 0.242, 0.4486], ["Ga", 0.4796, 0.5107, 0.4501], ["Ga", 0.6996, 0.7011, 0.4561], ["Sb", 0.1423, 0.3705, 0.407], ["Sb", 0.3846, 0.1316, 0.418], ["Sb", 0.1161, 0.8811, 0.4031], ["Sb", 0.3727, 0.6265, 0.399], ["Sb", 0.6165, 0.3795, 0.4069], ["Sb", 0.8907, 0.1219, 0.4164], ["Sb", 0.6316, 0.8594, 0.4048], ["Sb", 0.8741, 0.6152, 0.4159], ["Ga", 0.9996, 0.2481, 0.3643], ["Ga", 0.2574, 0.008, 0.3646], ["Ga", 0.9871, 0.7439, 0.3635], ["Ga", 0.2485, 0.4963, 0.3586], ["Ga", 0.4973, 0.2453, 0.3631], ["Ga", 0.7596, 0.0025, 0.3648], ["Ga", 0.5023, 0.7525, 0.3583], ["Ga", 0.7527, 0.5003, 0.3637], ["Sb", 0.125, 0.125, 0.3162], ["Sb", 0.375, 0.375, 0.3162], ["Sb", 0.125, 0.625, 0.3162], ["Sb", 0.375, 0.875, 0.3162], ["Sb", 0.625, 0.125, 0.3162], ["Sb", 0.875, 0.375, 0.3162], ["Sb", 0.625, 0.625, 0.3162], ["Sb", 0.875, 0.875, 0.3162], ["Ga", 0.0, 0.0, 0.271], ["Ga", 0.25, 0.25, 0.271], ["Ga", 0.0, 0.5, 0.271], ["Ga", 0.25, 0.75, 0.271], ["Ga", 0.5, 0.0, 0.271], ["Ga", 0.75, 0.25, 0.271], ["Ga", 0.5, 0.5, 0.271], ["Ga", 0.75, 0.75, 0.271], ["Sb", 0.125, 0.375, 0.2258], ["Sb", 0.375, 0.125, 0.2258], ["Sb", 0.125, 0.875, 0.2258], ["Sb", 0.375, 0.625, 0.2258], ["Sb", 0.625, 0.375, 0.2258], ["Sb", 0.875, 0.125, 0.2258], ["Sb", 0.625, 0.875, 0.2258], ["Sb", 0.875, 0.625, 0.2258], ["Ga", 0.0, 0.25, 0.1807], ["Ga", 0.25, 0.0, 0.1807], ["Ga", 0.0, 0.75, 0.1807], ["Ga", 0.25, 0.5, 0.1807], ["Ga", 0.5, 0.25, 0.1807], ["Ga", 0.75, 0.0, 0.1807], ["Ga", 0.5, 0.75, 0.1807], ["Ga", 0.75, 0.5, 0.1807], ["Sb", 0.125, 0.125, 0.1355], ["Sb", 0.375, 0.375, 0.1355], ["Sb", 0.125, 0.625, 0.1355], ["Sb", 0.375, 0.875, 0.1355], ["Sb", 0.625, 0.125, 0.1355], ["Sb", 0.875, 0.375, 0.1355], ["Sb", 0.625, 0.625, 0.1355], ["Sb", 0.875, 0.875, 0.1355], ["Ga", 0.0034, 0.9929, 0.0884], ["Ga", 0.2449, 0.2565, 0.0894], ["Ga", 0.9958, 0.4982, 0.0889], ["Ga", 0.2479, 0.7578, 0.0901], ["Ga", 0.4991, 0.001, 0.0891], ["Ga", 0.7491, 0.2566, 0.09], ["Ga", 0.495, 0.5039, 0.0888], ["Ga", 0.7472, 0.7572, 0.0888], ["Sb", 0.1143, 0.37, 0.0412], ["Sb", 0.3805, 0.1383, 0.0449], ["Sb", 0.1386, 0.8814, 0.039], ["Sb", 0.3675, 0.6341, 0.0445], ["Sb", 0.6324, 0.3901, 0.0424], ["Sb", 0.8692, 0.1212, 0.0464], ["Sb", 0.6233, 0.8837, 0.0406], ["Sb", 0.8805, 0.6369, 0.0443], ["Ga", 0.0152, 0.2055, 0.9998], ["Ga", 0.2467, 0.0429, 0.9957], ["Ga", 0.031, 0.7301, 0.9976], ["Ga", 0.226, 0.5201, 0.0023], ["Ga", 0.5297, 0.2406, 0.0017], ["Ga", 0.7265, 0.0358, 0.9966], ["Ga", 0.5024, 0.7471, 0.9982], ["Ga", 0.7227, 0.5553, 0.0007], ["O", 0.6301, 0.1605, 0.8621], ["Ti", 0.5837, 0.1608, 0.9226], ["Al", 0.7619, 0.4539, 0.8166], ["O", 0.7056, 0.1044, 0.5809], ["O", 0.697, 0.7409, 0.81], ["O", 0.8948, 0.5817, 0.7533], ["O", 0.2797, 0.7252, 0.5553], ["O", 0.672, 0.2228, 0.4962], ["Ti", 0.0988, 0.2441, 0.7583], ["Al", 0.6184, 0.9947, 0.5936], ["Ti", 0.1945, 0.6562, 0.518], ["O", 0.1278, 0.1246, 0.9777], ["O", 0.9198, 0.2217, 0.878], ["O", 0.1601, 0.6673, 0.9013], ["O", 0.301, 0.5614, 0.6963], ["O", 0.8058, 0.21, 0.652], ["O", 0.0548, 0.4021, 0.7497], ["O", 0.8069, 0.0097, 0.9497], ["O", 0.407, 0.6061, 0.4936], ["Ti", 0.6927, 0.0999, 0.5252], ["O", 0.0758, 0.6393, 0.8204], ["O", 0.6016, 0.1375, 0.7906], ["O", 0.3909, 0.4014, 0.4803], ["O", 0.5662, 0.8877, 0.7586], ["O", 0.8321, 0.8206, 0.8856], ["O", 0.3314, 0.4569, 0.9715], ["Al", 0.7602, 0.3157, 0.6807], ["O", 0.138, 0.6216, 0.4658], ["Al", 0.9542, 0.7718, 0.9081], ["Al", 0.7292, 0.7503, 0.5568], ["O", 0.0135, 0.421, 0.4961], ["Ti", 0.5024, 0.1955, 0.8329], ["O", 0.4568, 0.3382, 0.6764], ["Al", 0.69, 0.8323, 0.7673], ["O", 0.1261, 0.0322, 0.5723], ["O", 0.7473, 0.4009, 0.8634], ["Al", 0.313, 0.8026, 0.5974], ["O", 0.6666, 0.8755, 0.5673], ["Ti", 0.1762, 0.474, 0.7227], ["O", 0.0379, 0.1913, 0.5341], ["O", 0.0313, 0.0384, 0.9073], ["Ti", 0.8253, 0.53, 0.8983], ["Ti", 0.5365, 0.6463, 0.6134], ["O", 0.6085, 0.7216, 0.6486], ["Ti", 0.8043, 0.0733, 0.6345], ["O", 0.6747, 0.9815, 0.6419], ["O", 0.5388, 0.0192, 0.5475], ["O", 0.3871, 0.1017, 0.8182], ["O", 0.3066, 0.7526, 0.745], ["Al", 0.2036, 0.374, 0.886], ["O", 0.6083, 0.1227, 0.9794], ["O", 0.4037, 0.9314, 0.8749], ["Al", 0.6296, 0.628, 0.9292], ["O", 0.2029, 0.874, 0.8343], ["Ti", 0.4344, 0.858, 0.7373], ["Ti", 0.9383, 0.6447, 0.8025], ["Al", 0.9488, 0.1533, 0.8311], ["Al", 0.979, 0.7004, 0.5839], ["O", 0.6394, 0.6423, 0.5725], ["O", 0.0158, 0.965, 0.5111], ["O", 0.0497, 0.8301, 0.8757], ["O", 0.4591, 0.9025, 0.6891], ["O", 0.4465, 0.8058, 0.9504], ["O", 0.2102, 0.2794, 0.5096], ["O", 0.6735, 0.7587, 0.5067], ["O", 0.5895, 0.9893, 0.9198], ["Al", 0.7955, 0.6241, 0.7173], ["O", 0.0212, 0.8199, 0.6055], ["Ti", 0.7086, 0.0703, 0.8272], ["O", 0.4892, 0.7628, 0.5416], ["O", 0.9128, 0.7901, 0.8101], ["O", 0.656, 0.302, 0.7183], ["O", 0.3259, 0.128, 0.552], ["O", 0.2165, 0.1611, 0.7628], ["O", 0.0839, 0.0066, 0.6644], ["Al", 0.9137, 0.4281, 0.745], ["O", 0.6337, 0.5218, 0.8093], ["O", 0.4766, 0.5228, 0.5555], ["Al", 0.6261, 0.6446, 0.8393], ["O", 0.2875, 0.056, 0.9423], ["O", 0.4575, 0.8895, 0.4885], ["O", 0.1086, 0.6016, 0.978], ["O", 0.2126, 0.0534, 0.8749], ["O", 0.8208, 0.1425, 0.8093], ["O", 0.511, 0.7073, 0.8633], ["Al", 0.1568, 0.7404, 0.8577], ["Ti", 0.5419, 0.6308, 0.5241], ["O", 0.4353, 0.2127, 0.7458], ["Ti", 0.4287, 0.4211, 0.9347], ["O", 0.889, 0.3981, 0.9151], ["O", 0.504, 0.2842, 0.9492], ["O", 0.8736, 0.6343, 0.6747], ["O", 0.3476, 0.9726, 0.7634], ["O", 0.9974, 0.0122, 0.8269], ["Al", 0.3479, 0.0535, 0.8946], ["Al", 0.1945, 0.5489, 0.8175], ["O", 0.7519, 0.5467, 0.946], ["O", 0.6427, 0.7855, 0.9203], ["Al", 0.7817, 0.8338, 0.8367], ["O", 0.0929, 0.3803, 0.5741], ["O", 0.0986, 0.4364, 0.9177], ["Ti", 0.1925, 0.1223, 0.5309], ["O", 0.8575, 0.71, 0.5618], ["O", 0.7249, 0.7496, 0.7267], ["O", 0.4681, 0.442, 0.7427], ["O", 0.2292, 0.5447, 0.7668], ["O", 0.4893, 0.536, 0.6477], ["Al", 0.5458, 0.0031, 0.6672], ["O", 0.4345, 0.5873, 0.7967], ["O", 0.0383, 0.2327, 0.8054], ["O", 0.7847, 0.9294, 0.7912], ["O", 0.3893, 0.6995, 0.6228], ["Ti", 0.512, 0.8468, 0.9069], ["O", 0.5805, 0.0889, 0.7039], ["O", 0.1808, 0.4275, 0.84], ["Al", 0.3627, 0.8196, 0.5208], ["Al", 0.9008, 0.0969, 0.9183], ["Al", 0.0834, 0.5773, 0.9263], ["O", 0.8636, 0.0169, 0.6803], ["O", 0.2544, 0.7824, 0.4882], ["Al", 0.096, 0.9651, 0.8638], ["O", 0.0009, 0.57, 0.6111], ["O", 0.0786, 0.6449, 0.5503], ["O", 0.7006, 0.613, 0.8815], ["O", 0.4946, 0.3362, 0.8185], ["O", 0.6125, 0.6515, 0.9827], ["O", 0.668, 0.56, 0.7072], ["O", 0.6729, 0.9251, 0.8529], ["Al", 0.5797, 0.8855, 0.5219], ["Ti", 0.9513, 0.5235, 0.66], ["O", 0.2409, 0.5198, 0.6187], ["O", 0.2261, 0.8705, 0.6275], ["O", 0.6049, 0.5851, 0.4734], ["Ti", 0.9639, 0.062, 0.5473], ["O", 0.8233, 0.3855, 0.7795], ["Al", 0.01, 0.3135, 0.9155], ["O", 0.6454, 0.9882, 0.4876], ["O", 0.7158, 0.2269, 0.9235], ["O", 0.3533, 0.9076, 0.5638], ["Ti", 0.7307, 0.9339, 0.907], ["Al", 0.3906, 0.3325, 0.7213], ["O", 0.4898, 0.6988, 0.725], ["Al", 0.7993, 0.2993, 0.8922], ["Al", 0.0788, 0.3282, 0.5256], ["Al", 0.935, 0.929, 0.7896], ["O", 0.1392, 0.2483, 0.9035], ["O", 0.6754, 0.3981, 0.6511], ["O", 0.9509, 0.2143, 0.9497], ["Ti", 0.1016, 0.9386, 0.6163], ["O", 0.0738, 0.5257, 0.6869], ["O", 0.81, 0.0444, 0.8796], ["O", 0.4853, 0.0245, 0.6189], ["O", 0.8576, 0.5609, 0.8342], ["O", 0.9676, 0.797, 0.9571], ["O", 0.0104, 0.1745, 0.7246], ["Al", 0.3711, 0.4887, 0.5222], ["O", 0.2689, 0.6594, 0.8382], ["O", 0.4496, 0.1557, 0.8892], ["Al", 0.6094, 0.6905, 0.6988], ["O", 0.5216, 0.5312, 0.924], ["O", 0.8727, 0.41, 0.6945], ["O", 0.9468, 0.6202, 0.9078], ["O", 0.1892, 0.0756, 0.4798], ["Al", 0.4026, 0.6909, 0.8304], ["O", 0.4103, 0.8183, 0.8076], ["Al", 0.4133, 0.0341, 0.5732], ["Al", 0.3454, 0.5736, 0.647], ["Al", 0.5081, 0.4615, 0.7921], ["Ti", 0.3366, 0.9334, 0.8204], ["Ti", 0.3634, 0.6257, 0.7428], ["Al", 0.3464, 0.1158, 0.7674], ["Ti", 0.9917, 0.0335, 0.7037], ["Al", 0.583, 0.1862, 0.7385], ["O", 0.9932, 0.9375, 0.7449], ["Ti", 0.1355, 0.5127, 0.5828], ["O", 0.9151, 0.0395, 0.5986], ["O", 0.8363, 0.084, 0.52], ["O", 0.3422, 0.3843, 0.8951], ["O", 0.2351, 0.5141, 0.5354], ["Al", 0.1525, 0.112, 0.9226], ["O", 0.2473, 0.3472, 0.7205], ["Ti", 0.5709, 0.4269, 0.6841]]}, "definitions": "The barrier for holes is the channel's valence edge less the insulator's, and that for electrons is the insulator's conduction edge less the channel's. By our own rule, the glass's valence edge passes over one filled level for every 20 anions, which in oxides usually puts it 0.2 to 0.7 eV under the highest, and with nitrogen can put it further. Its conduction edge passes over up to as many empty levels that are spread over fewer than ten atoms.", "run_times": ["r²SCAN and HSE06 on the channel's crystal in our DFT code (8 atoms): 64 s on 16 vCPUs (AMD EPYC).", "melt, quench and vibrations of the glass with PET-MAD, 6 runs (116 atoms): 2,642 to 3,675 s each on 4 vCPUs (AMD EPYC).", "r²SCAN relaxation of the glass in our DFT code, 6 runs (116 atoms): 158 to 396 s each on 16 vCPUs (AMD EPYC, Intel Xeon).", "levels of the glass in our DFT code, once with HSE06 and twice with dielectric-dependent PBE0, 6 runs (116 atoms): 231 to 496 s each on 16 vCPUs (AMD EPYC, Intel Xeon).", "melt and quench of the insulator on the channel with PET-MAD, 10 runs (270 atoms): 803 to 1,779 s each on 16 vCPUs (AMD EPYC, Intel Xeon).", "r²SCAN relaxation of the stack in our DFT code, 10 runs (270 atoms): 273 to 785 s each on 16 vCPUs (AMD EPYC, Intel Xeon)."]}